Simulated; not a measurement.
{"formula": "GaAl3O6", "space_group": "R-3", "property": "core-level shift in X-ray photoemission", "of": {"line": "Al 2p", "reference": "aluminium, in space group 225"}, "method": {"name": "r²SCAN without spin–orbit coupling, with a core electron taken out of one atom in a supercell of 80 atoms, and the valence electrons relaxed (ΔSCF). Our own script subtracts the reference crystal's result", "program": "VASP 6.6.1, with our DFT code and pydefect 0.10.1 for a charged supercell's images", "known_error": "In our tests on 16 lines of oxides with a gap, 11 shifts were 0.4 to 1.5 eV above the measured ones, by 1.1 on average, and the others, which were Ti's and those of the narrow-gap Bi₂O₂Se, were up to 0.8 below them."}, "notes": ["The hole leaves the supercell charged. The screening part includes a correction of +0.71 eV for its periodic images, with the electrons' permittivity of 3.2 to 3.3 that our DFT code gives in r²SCAN.", "Where Al is bonded to oxygen or fluorine, as here, its line is less sure than usual. In our tests on oxides, a second code's shifts differed from VASP's by 0.3 to 0.5 eV.", "Counted from the valence band's top, as the known error's measurements of such crystals are too, a shift tells as much of that top as of the atom's charge. Counted from the Fermi level, as most spectra are, the line would lie higher by up to that top's real distance from the conduction band. The top is r²SCAN's, whose error differs between kinds of state, so a small shift between two crystals with unlike tops may be the functional's.", "The sites of Al are numbered as the structure lists them, and a value without a site is the mean over its atoms.", "A positive shift is a higher binding energy than the reference's. The initial-state part is from the level's depth in the ground state, and the screening part is positive where the hole is screened less well than in the reference. Satellites, vibrations and surfaces are left out.", "The level's depth is from the crystal's own cell, and the screening part from two runs of the supercell with the same settings, with the hole and without. There the hole's atom is a species of its own, and the others may have softer PAW files.", "The reference was calculated at its measured structure.", "The remaining notes are on the crystal's structure and ground state.", "The gap in r²SCAN is typically 20 to 30% too narrow, by our tests."], "structure": {"cell": {"a": 4.816, "c": 26.233}, "sites": [["Ga", "6c", 0, 0, 0.0722], ["Al", "6c", 0, 0, 0.1751], ["Al", "6c", 0, 0, 0.3246], ["Al", "6c", 0, 0, 0.4272], ["O", "18f", 0.0011, 0.3114, 0.1259], ["O", "18f", 0.0115, 0.7051, 0.3746]], "relaxed_in": "r²SCAN", "starting_structure": "an ordered model of a disordered alloy, made by putting other elements into a structure from the Materials Project or the Crystallography Open Database and relaxing it with the learned potential PET-OMat"}, "values": {"binding_energy_from_the_valence_band_top_eV": 71.91, "binding_energy_shift_eV": -0.79, "initial_state_part_eV": -3.2, "screening_part_eV": 2.41, "binding_energy_from_the_valence_band_top_by_site_eV": {"Al1": 71.85, "Al2": 71.84, "Al3": 72.03}, "binding_energy_shift_by_site_eV": {"Al1": -0.85, "Al2": -0.86, "Al3": -0.67}, "initial_state_part_by_site_eV": {"Al1": -3.25, "Al2": -3.25, "Al3": -3.09}, "screening_part_by_site_eV": {"Al1": 2.4, "Al2": 2.4, "Al3": 2.42}, "counted_from": "the valence band's top", "reference_counted_from": "the Fermi level"}, "ground_state": {"method": "r²SCAN", "program": "our DFT code", "energy_above_hull_meV_per_atom": 13, "magnetic_order": "none"}, "run_times": {"this_property": ["Our DFT code, r²SCAN DFPT permittivity and Born charges with their ground state (20 atoms, 50 k-points, 50-point k-mesh for the density and further k-points of its own for the field's response): 8 s on 16 vCPUs (AMD EPYC).", "pydefect, image-charge correction: 2 s on 4 vCPUs (AMD EPYC).", "Its runs, timed or not, include those on its reference."]}}